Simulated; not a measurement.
{"material": "amorphous Hf₆₄Sc₂₈Zr₈ oxynitride with 22% N", "nominal_atomic_percent": {"Hf": 23.92, "N": 13.78, "O": 48.85, "Sc": 10.46, "Zr": 2.99}, "how_its_cells_were_made": "The learned potential PET-MAD-S 1.6 cooled 6 melts of about 99 atoms (starting temperature 4100 to 4400 K) at 91 to 280 K/ps, with its pressure corrected to DFT's, to 45% of their starting temperature, and then to 300 K in a few ps. VASP, in r²SCAN+rVV10 without spin, then relaxed each glass's atoms and volume at 0 K. Springs kept the hot anions from pairing. So fast a quench leaves more disorder than a real glass has, and the composition may really crystallise or unmix.", "cell": "Number 5 of 6. One cell's values scatter about the glass's.", "atoms_in_the_cell": {"Hf": 23, "N": 13, "O": 49, "Sc": 11, "Zr": 3}, "structure": {"method": "A learned potential's quench, last relaxed in r²SCAN+rVV10 by our DFT code.", "cubic_cell_side_angstrom": 10.756, "positions_angstrom": {"Hf": [[2.68, 10.68, 9.02], [8.17, 7.55, 9.68], [8.36, 0.98, 3.67], [5.4, 9.25, 9.49], [0.4, 3.08, 3.81], [3.27, 1.16, 4.24], [10.56, 4.24, 9.6], [8.76, 5.33, 7.01], [5.98, 7.43, 6.8], [3.12, 8.98, 1.69], [3.13, 6.28, 8.43], [6.47, 7.06, 1.6], [0.51, 7.97, 7.1], [1.09, 1.37, 0.95], [3.01, 3.13, 9.8], [8.74, 2.44, 0.75], [5.67, 4.47, 10.51], [0.53, 9.38, 3.62], [2.28, 3.34, 6.64], [6.21, 1.53, 9.11], [9.82, 0.33, 9.41], [5.34, 3.98, 6.34], [4.44, 4.11, 2.86]], "N": [[3.71, 5.28, 10.16], [1.42, 7.3, 8.74], [4.52, 7.74, 8.17], [2.87, 5.35, 2.87], [10.36, 2.16, 10.13], [0.83, 10.31, 10.06], [9.44, 7.93, 0.5], [5.68, 4.48, 4.46], [4.0, 2.41, 5.89], [6.78, 8.56, 0.18], [7.35, 8.24, 3.04], [4.52, 10.45, 5.06], [4.82, 0.14, 8.24]], "O": [[7.04, 8.63, 8.18], [4.91, 3.18, 8.92], [0.45, 5.82, 10.72], [10.42, 9.44, 5.7], [10.54, 7.44, 3.45], [9.48, 10.21, 3.12], [2.34, 8.23, 3.58], [9.36, 2.46, 4.79], [5.89, 5.02, 1.78], [1.33, 10.24, 1.97], [1.97, 7.21, 5.93], [7.67, 0.43, 5.53], [7.72, 8.15, 5.83], [9.26, 4.34, 0.48], [9.57, 3.64, 7.62], [2.19, 1.67, 8.03], [9.23, 5.93, 8.87], [4.5, 3.1, 0.86], [4.7, 2.18, 3.29], [3.65, 4.96, 6.92], [8.34, 5.26, 5.0], [2.83, 1.27, 10.62], [4.76, 7.95, 2.19], [7.56, 2.53, 2.5], [10.15, 1.99, 2.25], [2.02, 9.66, 7.29], [0.15, 4.88, 2.92], [6.8, 0.07, 2.7], [3.58, 9.34, 10.43], [6.92, 6.04, 10.4], [9.69, 8.84, 8.47], [1.86, 10.4, 4.72], [7.08, 2.91, 10.38], [1.84, 7.55, 1.04], [1.66, 4.19, 8.5], [1.56, 3.52, 0.4], [7.84, 0.58, 8.33], [6.68, 2.56, 7.01], [6.68, 5.56, 7.2], [5.82, 0.38, 10.65], [8.16, 5.95, 2.53], [4.96, 7.85, 5.16], [8.65, 0.38, 0.33], [4.06, 10.59, 2.47], [10.0, 6.68, 6.25], [1.36, 2.0, 5.36], [1.9, 2.11, 2.8], [10.03, 0.7, 7.37], [1.27, 4.46, 5.24]], "Sc": [[8.51, 9.69, 6.91], [5.34, 1.19, 1.67], [5.62, 9.3, 3.63], [7.42, 4.34, 3.48], [9.88, 5.98, 1.49], [3.22, 8.85, 5.54], [8.19, 9.49, 1.48], [5.46, 0.82, 6.34], [0.94, 0.33, 6.4], [8.63, 2.0, 6.74], [2.23, 5.5, 0.89]], "Zr": [[0.57, 8.17, 10.35], [1.52, 6.18, 4.08], [8.64, 7.19, 4.27]]}}, "density": {"method": "The volume that VASP's r²SCAN+rVV10 gave after the learned potential's quench.", "known_error": "It was 4% from the measured density (root mean square) in 45 oxide glasses and dense films.", "g_per_cm3": 7.79}, "thermal_conductivity": {"method": "Calculated by the harmonic theory of Allen and Feldman, in r²SCAN+rVV10 without spin, by our plane-wave PAW DFT code. That relaxed the cell's atoms again at its volume, to 0.003 eV/Å, and found its force constants by perturbation theory, at 500 eV and Γ. They were interpolated to 4×4×4 wavevectors, with the long-ranged forces of the Born charges. A mode's diffusivity sums its couplings to the others by the heat flux, and we gave that sum's delta function a Gaussian's standard deviation of 1.1 meV, which is four spacings of the lower half of the modes. The modes have Bose–Einstein statistics, and the structure is frozen at every temperature. Anharmonicity, the long free paths of sound waves, any electrons' heat and a film's interfaces are left out.", "known_error": "It usually reads low, and it failed its check on films. For about 55 bulk oxide glasses at room temperature, it gave a median 0.8 of the measured value, and 0.65 to 1.1 for eight in ten. About a quarter of those were measured as diffusivities, which we multiplied by our own heat capacities. For 19 oxide and nitride films the median was 0.8 too, but that range was 0.5 to 1.6, and it predicted the changes between one laboratory's films no better than assuming none. In–Zn and In–Ga–Zn oxides read 0.45 to 0.75, and no oxide of Hf or Zr could be checked. Other temperatures are nearly unchecked, and the cold values can be much lower still, as Si₃N₄'s was at 100 K.", "at_300_k_w_per_m_k": 0.83, "along_x_y_and_z_at_300_k_w_per_m_k": [0.857, 0.816, 0.818], "by_temperature_w_per_m_k": {"100 K": 0.404, "150 K": 0.564, "200 K": 0.684, "250 K": 0.77, "300 K": 0.83, "400 K": 0.906, "500 K": 0.948, "600 K": 0.972}}, "dielectric_response": {"method": "Perturbation theory in r²SCAN+rVV10 by our DFT code, on a shifted 2×2×2 mesh, with the ions' part from the harmonic modes at Γ. One soft mode can dominate that part in a cell.", "known_error": "These weren't themselves checked against measurements. In 356 oxide cells both constants were a median 2% above those of a method in VASP, whose static constant erred by about 25% against measured oxides. That one was 1.6 to 1.8 times too high for five of nine films with much La or Zr, and only 0.4 to 0.6 of the four highest measured constants, those of Nb₂O₅, SrTa₂O₆, LaLuO₃ and a bismuth borate.", "electronic_dielectric_constant": 5.01, "static_dielectric_constant": 29.3, "mean_born_charges_e": {"Hf": 4.88, "N": -3.21, "O": -2.6, "Sc": 3.8, "Zr": 5.11}}, "notes_on_the_results": {"remarks": ["1 of the 6 melts showed Bragg peaks at first, and ended amorphous only when cooled again, faster."]}, "run_times": ["r²SCAN+rVV10 relaxation, perturbation theory with a field and Allen–Feldman sums in our DFT code (99 atoms): 776 s on 16 vCPUs (AMD EPYC)."]}